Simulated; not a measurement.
{"formula": "Ba6N3HBr2", "space_group": "P-3m1", "property": "effective masses", "method": {"name": "r²SCAN+rVV10 without spin–orbit coupling or phonons, as the bare bands' conductivity masses, averaged over each edge's carriers at 300 K", "program": "The DFT code and BoltzTraP2 26.3.1", "known_error": "In our tests against HSE06 with spin–orbit coupling, r²SCAN's mean masses were 8% off for the electrons of 12 semiconductors and 13% off for the holes of nine, which were mostly too light."}, "notes": ["A carrier's mass is the harmonic mean over directions.", "The distance to the next band is the least at one k-point, among the states within 0.1 eV of the edge.", "The remaining notes are on the crystal's structure and ground state.", "The gap in r²SCAN+rVV10 is typically 20 to 30% too narrow, by our tests."], "values": {"electron_mass_mₑ": 0.69, "electron_masses_by_direction_mₑ": {"in the ab plane": 0.63, "along c": 0.85}, "electron_density_of_states_mass_mₑ": 1.5, "effective_density_of_conduction_states_at_300_K_per_cm3": 4.8e+19, "conduction_bottom_at": "M", "distance_to_the_next_conduction_band_eV": 0.01, "hole_mass_mₑ": 2.1, "hole_masses_by_direction_mₑ": {"in the ab plane": 1.9, "along c": 2.6}, "hole_density_of_states_mass_mₑ": 5.0, "effective_density_of_valence_states_at_300_K_per_cm3": 2.8e+20, "valence_top_at": "L", "distance_to_the_next_valence_band_eV": 0.0}, "structure": {"cell": {"a": 4.07, "c": 22.581}, "sites": [["Ba", "2c", 0, 0, 0.2859], ["Ba", "2d", "1/3", "2/3", 0.0652], ["Ba", "2d", "1/3", "2/3", 0.5835], ["N", "1a", 0, 0, 0], ["N", "2d", "1/3", "2/3", 0.3507], ["H", "1b", 0, 0, 0.5], ["Br", "2d", "1/3", "2/3", 0.8245]], "relaxed_in": "r²SCAN+rVV10", "starting_structure": "a calculated one, made by putting other elements into a structure from the Materials Project or the Crystallography Open Database and relaxing it with the learned potential PET-OMat"}, "ground_state": {"method": "r²SCAN+rVV10", "program": "dft", "energy_above_hull_meV_per_atom": 9, "magnetic_order": "none"}, "run_times": {"this_property": ["r²SCAN+rVV10 single point with band energies (12 atoms, 36 k-points, bands at 28 k-points): 20 s on 4 vCPUs (Intel Xeon).", "r²SCAN+rVV10 single point with band energies, 5 runs (12 atoms, 36 k-points): from 5 s (bands at 93 k-points) to 36 s (bands at 320 k-points) on 16 vCPUs, summing to 77 s.", "BoltzTraP2, band interpolation and Boltzmann transport (12 atoms, 12 bands, 404 irreducible k-points): 24 s on 4 vCPUs (Intel Xeon).", "Together these used 23 vCPU-minutes."]}}